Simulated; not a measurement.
{"material": "Pt(111) on ZrO₂(001) (tetragonal zirconia structure)", "family": "metal films on oxides and halides", "design": {"metal": "Pt(111)", "substrate": "t-ZrO2(001)"}, "interface": "Pt(111) on ZrO₂(001) (tetragonal zirconia structure)", "metal_structure": "fcc", "model": "A clean film on a clean face, at 0 K. It is strained to a common cell with at least six of its atoms to a layer, and never to a smaller one or a multiple of that, even where the two lattices match, so it usually meets the face at many different sites. The work of adhesion is the work to part them, or twice the metal's surface energy if that is less. The contact angle follows from it by the Young–Dupré equation.", "method": "r²SCAN+rVV10 with PAW at 450 eV, in the DFT code. The learned potential PET-MAD searched for the face's reconstruction and the film's placing, and DFT relaxed the lowest that it found, with the ceramic's lower half held and the film's outer layers rigid. There is no dipole correction. Each material's crystal and surface energy, and an insulator's band edges, were calculated once beforehand, and aren't among this design's timed runs.", "check_against_measurements": {"summary": "The work of adhesion was compared with published wetting, mostly read at second hand (Harding 1970, Ogino 1973, Li 1992, Gladkikh 2015, and others). Nearly all is of liquid drops, whose works were divided by 0.78, the median ratio of the liquids' measured tensions to the calculated surface energies. On 46 pairs, changes were 0.73 J/m² off, against 0.84 for predicting none, but changes of substrate alone were no better than predicting none, and Fe, Co and Ni on silica came out about 1 J/m² too low. So the least change is supported only for a change of metal. A single contact angle, fitted to all pairs, does better, at 0.60. Pairs that reacted in the laboratory were left out, though some are allowed here, such as Ti on MgO. The angle was not scored, and the height and the barrier are unchecked. Three pairs that were found later, on Y₂O₃ and BaTiO₃, were missed by 0.4 to 0.6 J/m², and leave those figures nearly as they are. Only 16 of the listed crystals were compared, so the rest are unchecked, as are films of Sb, Bi and compounds.", "properties": {"work of adhesion": {"bar": "missed, with an error in a change of 0.73 J/m² where at most 0.45 was allowed, and 73% of signs right where 80% were needed", "least_change_taken_as_resolved": "0.8 J/m²"}}, "failed": {"a work of adhesion's change between two substrates": "an error in a change of 0.68 J/m², against a bar of 0.45 and 0.60 for predicting no change"}}, "work_of_adhesion_J_per_m2": 1.11, "work_to_part_J_per_m2": 1.11, "work_to_part_before_sides_relax_J_per_m2": 1.66, "work_to_part_by_PET_MAD_J_per_m2": 0.69, "contact_angle_degrees": 118, "metal_surface_energy_J_per_m2": 2.1, "ceramic_surface_energy_mean_of_both_faces_J_per_m2": 1.67, "first_layer_above_highest_ceramic_atom_angstrom": 1.98, "first_layer_to_nearest_ceramic_atom": {"Pt–O": {"least_angstrom": 2.04, "mean_angstrom": 2.56}, "Pt–Zr": {"least_angstrom": 2.87, "mean_angstrom": 3.22}}, "in_the_top_angstrom_of_a_cell_of_the_bare_face": "1 O and 1 Zr", "area_angstrom2": 77.5, "film_principal_strains": [0.0179, -0.0495], "angle_as_laid_between_film_shortest_in_plane_bond_and_face_shortest_repeat_degrees": 0.0, "k_mesh": [3, 3, 1], "electron_barrier_with_HSE06_edges_eV": 2.01, "ceramic_HSE06_gap_on_its_mesh_eV": 5.71, "barrier_range_over_the_middle_atoms_eV": 0.32, "barrier_definition": "The bulk's HSE06 conduction edge, lined up on the electrostatic potential at the slab's middle atoms, less the slab's r²SCAN+rVV10 Fermi level. The range is the span of those atoms' line-ups. That span is between single sites of a thin, relaxed slab, and isn't the mean's error. In 173 test designs the innermost atoms alone moved the mean by at most about 0.25 eV.", "bulk_HSE06_and_r2SCAN_edges_seconds_on_16_CPUs": 43, "structure_relaxed_by_PET_MAD": {"cell_angstrom": [[3.593, 7.187, 0.0], [-7.187, 7.187, 0.0], [0.0, 0.0, 29.771]], "elements": ["O", "O", "O", "O", "O", "O", "Zr", "Zr", "Zr", "Zr", "Zr", "Zr", "O", "O", "O", "O", "O", "O", "O", "O", "O", "O", "O", "O", "Zr", "Zr", "Zr", "Zr", "Zr", "Zr", "O", "O", "O", "O", "O", "O", "O", "O", "O", "O", "O", "O", "Zr", "Zr", "Zr", "Zr", "Zr", "Zr", "O", "O", "O", "O", "O", "O", "O", "O", "O", "O", "O", "O", "Zr", "Zr", "Zr", "Zr", "Zr", "Zr", "O", "O", "O", "O", "O", "O", "Pt", "Pt", "Pt", "Pt", "Pt", "Pt", "Pt", "Pt", "Pt", "Pt", "Pt", "Pt", "Pt", "Pt", "Pt", "Pt", "Pt", "Pt", "Pt", "Pt", "Pt", "Pt", "Pt", "Pt", "Pt", "Pt", "Pt", "Pt", "Pt", "Pt", "Pt", "Pt", "Pt", "Pt", "Pt", "Pt", "Pt", "Pt", "Pt", "Pt", "Pt", "Pt", "Pt", "Pt", "Pt", "Pt", "Pt", "Pt"], "positions_angstrom": [[-1.832, 3.592, 5.5], [-1.832, 7.185, 5.5], [-1.832, 10.779, 5.5], [-5.426, 7.185, 5.5], [1.761, 3.592, 5.5], [1.761, 7.185, 5.5], [-0.037, 10.779, 6.444], [-3.631, 7.185, 6.444], [-3.631, 10.779, 6.444], [3.556, 7.185, 6.444], [-0.037, 3.592, 6.444], [-0.037, 7.185, 6.444], [-3.624, 5.389, 7.387], [-3.624, 8.982, 7.387], [-3.624, 12.576, 7.387], [-0.031, 1.795, 7.387], [-0.031, 5.389, 7.387], [-0.031, 8.982, 7.387], [-1.818, 3.592, 8.101], [-1.818, 7.186, 8.101], [-1.818, 10.779, 8.101], [-5.412, 7.186, 8.101], [1.775, 3.592, 8.101], [1.775, 7.186, 8.101], [-1.796, 5.389, 9.085], [-1.796, 8.983, 9.085], [-5.389, 5.389, 9.085], [-5.389, 8.983, 9.085], [1.798, 5.389, 9.085], [-1.796, 1.796, 9.085], [-3.594, 5.39, 10.118], [-3.594, 8.984, 10.118], [-3.594, 12.577, 10.118], [0.0, 1.797, 10.118], [-0.0, 5.39, 10.118], [0.0, 8.984, 10.118], [-1.797, 3.594, 10.831], [-1.795, 7.184, 10.751], [-1.796, 10.791, 10.737], [-5.392, 7.19, 10.725], [1.797, 3.585, 10.734], [1.791, 7.195, 10.752], [-0.025, 10.786, 11.735], [-3.594, 7.154, 11.726], [-3.591, 10.787, 11.706], [-3.591, 14.426, 11.724], [0.033, 3.598, 11.731], [-0.0, 7.194, 11.749], [-3.599, 5.362, 12.768], [-3.592, 8.974, 12.713], [-3.653, 12.601, 12.709], [-0.048, 1.837, 12.773], [0.053, 5.366, 12.732], [-0.111, 9.015, 12.731], [-1.835, 3.594, 13.743], [-1.799, 7.135, 13.408], [-1.9, 10.803, 13.406], [-5.417, 7.195, 13.316], [1.835, 3.58, 13.407], [1.737, 7.25, 13.41], [-1.924, 5.444, 14.532], [-1.761, 8.974, 14.295], [-1.945, 12.61, 14.305], [-5.285, 8.971, 14.322], [1.719, 5.411, 14.292], [1.881, 8.934, 14.54], [-3.819, 5.678, 15.296], [-3.528, 8.535, 15.22], [-3.702, 13.02, 15.22], [0.179, 1.469, 15.302], [0.0, 5.704, 15.276], [-0.047, 8.71, 15.29], [-4.115, 17.905, 17.426], [-2.668, 15.518, 17.261], [-1.018, 13.041, 17.251], [-6.763, 17.923, 17.467], [-5.322, 15.523, 17.424], [-3.745, 13.013, 17.276], [-2.266, 10.696, 17.153], [-7.982, 15.544, 17.248], [-2.865, 20.238, 17.249], [-1.424, 17.875, 17.139], [0.063, 15.548, 17.271], [-5.53, 20.289, 17.422], [-4.183, 19.649, 19.747], [-2.669, 17.268, 19.695], [-1.221, 14.922, 19.549], [-6.897, 19.71, 19.758], [-5.394, 17.246, 19.758], [-3.892, 14.857, 19.716], [-2.388, 12.521, 19.575], [-8.125, 17.311, 19.722], [-6.61, 14.849, 19.716], [-5.101, 12.491, 19.562], [-0.012, 17.32, 19.65], [-5.691, 22.123, 19.564], [-4.306, 21.342, 22.005], [-2.809, 18.946, 22.005], [-1.311, 16.551, 22.005], [0.186, 14.155, 22.005], [-5.504, 18.946, 22.005], [-4.006, 16.551, 22.005], [-2.509, 14.155, 22.005], [-1.012, 11.76, 22.005], [-6.702, 16.551, 22.005], [-5.204, 14.155, 22.005], [-3.707, 11.76, 22.005], [-2.21, 9.364, 22.005], [-4.106, 18.148, 24.271], [-2.609, 15.752, 24.271], [-1.112, 13.357, 24.271], [-6.801, 18.148, 24.271], [-5.304, 15.752, 24.271], [-3.807, 13.357, 24.271], [-2.31, 10.961, 24.271], [-7.999, 15.752, 24.271], [-2.908, 20.544, 24.271], [-1.411, 18.148, 24.271], [0.086, 15.752, 24.271], [-5.604, 20.544, 24.271]]}, "structure_relaxed_by_DFT": {"cell_angstrom": [[3.593, 7.187, 0.0], [-7.187, 7.187, 0.0], [0.0, 0.0, 29.771]], "elements": ["O", "O", "O", "O", "O", "O", "Zr", "Zr", "Zr", "Zr", "Zr", "Zr", "O", "O", "O", "O", "O", "O", "O", "O", "O", "O", "O", "O", "Zr", "Zr", "Zr", "Zr", "Zr", "Zr", "O", "O", "O", "O", "O", "O", "O", "O", "O", "O", "O", "O", "Zr", "Zr", "Zr", "Zr", "Zr", "Zr", "O", "O", "O", "O", "O", "O", "O", "O", "O", "O", "O", "O", "Zr", "Zr", "Zr", "Zr", "Zr", "Zr", "O", "O", "O", "O", "O", "O", "Pt", "Pt", "Pt", "Pt", "Pt", "Pt", "Pt", "Pt", "Pt", "Pt", "Pt", "Pt", "Pt", "Pt", "Pt", "Pt", "Pt", "Pt", "Pt", "Pt", "Pt", "Pt", "Pt", "Pt", "Pt", "Pt", "Pt", "Pt", "Pt", "Pt", "Pt", "Pt", "Pt", "Pt", "Pt", "Pt", "Pt", "Pt", "Pt", "Pt", "Pt", "Pt", "Pt", "Pt", "Pt", "Pt", "Pt", "Pt"], "positions_angstrom": [[-1.832, 3.592, 5.5], [-1.832, 7.185, 5.5], [-1.832, 10.779, 5.5], [-5.426, 7.185, 5.5], [1.761, 3.592, 5.5], [1.761, 7.185, 5.5], [-0.037, 10.779, 6.444], [-3.631, 7.185, 6.444], [-3.631, 10.779, 6.444], [3.556, 7.185, 6.444], [-0.037, 3.592, 6.444], [-0.037, 7.185, 6.444], [-3.624, 5.389, 7.387], [-3.624, 8.982, 7.387], [-3.624, 12.576, 7.387], [-0.031, 1.795, 7.387], [-0.031, 5.389, 7.387], [-0.031, 8.982, 7.387], [-1.818, 3.592, 8.101], [-1.818, 7.186, 8.101], [-1.818, 10.779, 8.101], [-5.412, 7.186, 8.101], [1.775, 3.592, 8.101], [1.775, 7.186, 8.101], [-1.796, 5.389, 9.085], [-1.796, 8.983, 9.085], [-5.389, 5.389, 9.085], [-5.389, 8.983, 9.085], [1.798, 5.389, 9.085], [-1.796, 1.796, 9.085], [-3.594, 5.39, 10.118], [-3.594, 8.984, 10.118], [-3.594, 12.577, 10.118], [0.0, 1.797, 10.118], [0.0, 5.39, 10.118], [0.0, 8.984, 10.118], [-1.796, 3.591, 10.794], [-1.792, 7.181, 10.723], [-1.796, 10.787, 10.702], [-5.389, 7.187, 10.704], [1.796, 3.585, 10.703], [1.794, 7.196, 10.725], [-0.028, 10.774, 11.722], [-3.592, 7.147, 11.73], [-3.594, 10.779, 11.698], [-3.593, 14.418, 11.728], [0.028, 3.594, 11.726], [-0.001, 7.188, 11.754], [-3.569, 5.349, 12.736], [-3.565, 8.976, 12.695], [-3.62, 12.586, 12.687], [-0.011, 1.834, 12.742], [0.076, 5.36, 12.711], [-0.073, 9.013, 12.715], [-1.783, 3.588, 13.707], [-1.77, 7.137, 13.369], [-1.859, 10.792, 13.368], [-5.383, 7.186, 13.294], [1.86, 3.578, 13.369], [1.779, 7.237, 13.373], [-1.89, 5.44, 14.5], [-1.747, 8.98, 14.291], [-1.918, 12.591, 14.284], [-5.257, 8.974, 14.307], [1.751, 5.392, 14.281], [1.908, 8.923, 14.515], [-3.792, 5.672, 15.233], [-3.505, 8.441, 15.166], [-3.672, 13.052, 15.171], [0.21, 1.428, 15.232], [0.034, 5.735, 15.216], [-0.026, 8.666, 15.233], [-4.081, 17.908, 17.314], [-2.622, 15.508, 17.196], [-1.008, 13.046, 17.189], [-6.731, 17.936, 17.359], [-5.284, 15.529, 17.338], [-3.728, 13.019, 17.208], [-2.237, 10.696, 17.014], [-7.951, 15.551, 17.2], [-2.832, 20.24, 17.2], [-1.389, 17.869, 16.994], [0.097, 15.544, 17.206], [-5.511, 20.315, 17.329], [-4.193, 19.663, 19.642], [-2.681, 17.282, 19.574], [-1.221, 14.926, 19.487], [-6.897, 19.722, 19.654], [-5.398, 17.268, 19.643], [-3.894, 14.871, 19.62], [-2.383, 12.511, 19.51], [-8.122, 17.329, 19.594], [-6.614, 14.871, 19.614], [-5.101, 12.49, 19.499], [-0.018, 17.331, 19.538], [-5.692, 22.132, 19.501], [-4.34, 21.341, 21.889], [-2.843, 18.946, 21.889], [-1.346, 16.55, 21.889], [0.152, 14.154, 21.889], [-5.538, 18.946, 21.889], [-4.041, 16.55, 21.889], [-2.544, 14.154, 21.889], [-1.046, 11.759, 21.889], [-6.736, 16.55, 21.889], [-5.239, 14.154, 21.889], [-3.741, 11.759, 21.889], [-2.244, 9.363, 21.889], [-4.141, 18.147, 24.155], [-2.643, 15.752, 24.155], [-1.146, 13.356, 24.155], [-6.836, 18.147, 24.155], [-5.338, 15.752, 24.155], [-3.841, 13.356, 24.155], [-2.344, 10.96, 24.155], [-8.034, 15.752, 24.155], [-2.943, 20.543, 24.155], [-1.446, 18.147, 24.155], [0.052, 15.752, 24.155], [-5.638, 20.543, 24.155]]}, "run_times": ["search of a film's placings with PET-MAD (120 atoms): 85 s on 16 vCPUs (AMD EPYC).", "r²SCAN+rVV10 relaxation of a slab, 5 runs (48 to 120 atoms): 41 to 276 s each on 16 vCPUs (AMD EPYC, Intel Xeon).", "r²SCAN+rVV10 levels of a slab (120 atoms): 106 s on 16 vCPUs (Intel Xeon)."]}